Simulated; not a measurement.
{"formula": "BaAg2Se2", "space_group": "Pnma", "property": "phonon spectrum", "method": {"name": "harmonic phonons by finite displacements in r²SCAN+rVV10", "program": "The DFT code for the forces and phonopy 4.13 for the interpolation, with our own scripts for the force constants and sums", "known_error": "In our tests of r²SCAN on insulators without moments, the highest optical frequency at Γ, without any longitudinal shift, was typically 1.3% from the measured one (91 crystals) and the entropy at 298 K 1.2% (62), with nine in ten within about 6 and 4%, but one soft polar mode was 30% too low."}, "notes": ["The force constants are from frozen waves at 8 distinct wavevectors, on a superlattice that is at least 8 Å across.", "The LO–TO splitting is from Born charges and ε∞ found by perturbation theory with r²SCAN.", "On a superlattice under 10 Å across the displacements may be off by 5% or more, since it has few of the long waves on which they rest.", "The sums over the modes are given whether or not the crystal survives to each temperature, and leave out anharmonicity and thermal expansion.", "An instability between the calculated wavevectors could be missed, as could a weak one to a uniform strain.", "The Debye temperature is that of a Debye spectrum with the same mean frequency, and can lie far from the usual one, which rests on the sound waves.", "The dispersion's lines are in the reciprocal axes of the conventional cell, and run from Γ up to the wave that doubles the primitive cell. A point with * is interpolated, which is least sure for the lowest branches, and can make a real mode imaginary. At ζ = 0 the longitudinal modes have their shift for that direction. On a superlattice under 10 Å across, a low mode with * can be off by half or more, as one was in our test of HfVGe.", "Wavevectors q are in the reciprocal axes of the conventional cell.", "The remaining notes are on the crystal's structure and ground state.", "r²SCAN+rVV10 puts Cu's and Ag's filled d levels too high, so such a compound's gap is typically 0.6 to 1.1 eV too narrow, and can close."], "structure": {"cell": {"a": 10.395, "b": 4.364, "c": 11.223}, "sites": [["Ag", "4c", 0.0582, 0.25, 0.0857], ["Ag", "4c", 0.0646, 0.25, 0.5494], ["Ba", "4c", 0.254, 0.25, 0.807], ["Se", "4c", 0.3167, 0.25, 0.5182], ["Se", "4c", 0.4811, 0.25, 0.1883]], "relaxed_in": "r²SCAN+rVV10", "starting_structure": "a calculated one from the Alexandria database"}, "values": {"has_imaginary_modes": false, "highest_frequency_cm-1": 191, "optical_frequencies_at_gamma_cm-1": [21, 28, 30, 30, 36, 40, 43, 46, 49, 52, 54, 56, 56, 61, 62, 65, 69, 70, 70, 72, 73, 77, 82, 84, 86, 88, 88, 90, 90, 95, 95, 99, 102, 107, 108, 111, 112, 112, 120, 124, 125, 135, 135, 145, 146, 147, 149, 160, 161, 164, 164, 169, 169, 173, 178, 188, 191], "frequencies_at_zone_boundary_cm-1": {"q = (1/2, 0, 0)": [17, 17, 28, 28, 29, 29, 32, 32, 37, 37, 45, 45, 55, 55, 57, 57, 63, 63, 66, 66, 68, 68, 69, 69, 81, 81, 85, 85, 90, 90, 91, 91, 98, 98, 105, 105, 110, 110, 111, 111, 114, 114, 131, 131, 133, 133, 143, 143, 151, 151, 160, 160, 164, 164, 170, 170, 180, 180, 189, 189], "q = (0, 0, 1/2)": [21, 21, 24, 24, 26, 26, 33, 33, 40, 40, 45, 45, 53, 53, 62, 62, 65, 65, 67, 67, 67, 67, 70, 70, 76, 76, 86, 86, 86, 86, 90, 90, 95, 95, 99, 99, 106, 106, 109, 109, 117, 117, 137, 137, 142, 142, 145, 145, 149, 149, 160, 160, 166, 166, 170, 170, 178, 178, 189, 189], "q = (1/2, 0, 1/2)": [21, 21, 27, 27, 29, 29, 29, 29, 33, 33, 56, 56, 57, 57, 64, 64, 64, 64, 65, 65, 67, 67, 72, 72, 77, 77, 83, 83, 86, 86, 91, 91, 93, 93, 96, 96, 109, 109, 111, 111, 114, 114, 137, 137, 139, 139, 143, 143, 152, 152, 159, 159, 167, 167, 167, 167, 180, 180, 189, 189], "q = (1/2, 1/2, 0)": [32, 32, 32, 32, 43, 43, 43, 43, 54, 54, 54, 54, 57, 57, 57, 57, 66, 66, 66, 66, 76, 76, 76, 76, 83, 83, 83, 83, 89, 89, 89, 89, 103, 103, 103, 103, 120, 120, 120, 120, 130, 130, 130, 130, 150, 150, 150, 150, 167, 167, 167, 167, 175, 175, 175, 175, 183, 183, 183, 183], "q = (1/2, 1/2, 1/2)": [34, 34, 34, 34, 40, 40, 40, 40, 54, 54, 54, 54, 56, 56, 56, 56, 66, 66, 66, 66, 78, 78, 78, 78, 82, 82, 82, 82, 90, 90, 90, 90, 103, 103, 103, 103, 119, 119, 119, 119, 130, 130, 130, 130, 150, 150, 150, 150, 167, 167, 167, 167, 175, 175, 175, 175, 183, 183, 183, 183], "q = (0, 1/2, 1/2)": [34, 34, 35, 35, 44, 44, 44, 44, 52, 52, 52, 52, 55, 55, 57, 57, 62, 62, 66, 66, 76, 76, 81, 81, 82, 82, 84, 84, 88, 88, 91, 91, 100, 100, 106, 106, 118, 118, 120, 120, 127, 127, 132, 132, 147, 147, 152, 152, 166, 166, 169, 169, 173, 173, 176, 176, 183, 183, 184, 184], "q = (0, 1/2, 0)": [36, 36, 38, 38, 39, 39, 42, 42, 53, 53, 54, 54, 57, 57, 58, 58, 63, 63, 65, 65, 77, 77, 77, 77, 83, 83, 84, 84, 89, 89, 91, 91, 100, 100, 104, 104, 119, 119, 120, 120, 130, 130, 131, 131, 146, 146, 152, 152, 167, 167, 168, 168, 174, 174, 177, 177, 183, 183, 184, 184]}, "dispersion_cm-1": {"(ζ, 0, 0)": {"ζ = 0": [0, 0, 0, 21, 28, 30, 30, 36, 40, 43, 47, 49, 52, 54, 56, 56, 61, 61, 65, 69, 70, 70, 72, 73, 78, 84, 86, 88, 88, 90, 90, 92, 95, 95, 102, 107, 108, 110, 111, 112, 117, 120, 125, 129, 135, 135, 145, 146, 147, 149, 159, 161, 164, 166, 169, 173, 178, 180, 188, 191], "ζ = 1/4*": [10, 15, 20, 26, 28, 29, 31, 35, 38, 39, 40, 50, 52, 54, 57, 61, 61, 62, 64, 67, 69, 69, 71, 75, 78, 80, 84, 85, 89, 89, 93, 94, 95, 97, 102, 108, 109, 109, 111, 112, 114, 119, 127, 130, 134, 135, 144, 144, 149, 150, 159, 160, 164, 165, 169, 172, 179, 181, 188, 190], "ζ = 1/2": [17, 17, 28, 28, 29, 29, 32, 32, 37, 37, 45, 45, 55, 55, 57, 57, 63, 63, 66, 66, 68, 68, 69, 69, 81, 81, 85, 85, 90, 90, 91, 91, 98, 98, 105, 105, 110, 110, 111, 111, 114, 114, 131, 131, 133, 133, 143, 143, 151, 151, 160, 160, 164, 164, 170, 170, 180, 180, 189, 189]}, "(0, ζ, 0)": {"ζ = 0": [0, 0, 0, 21, 28, 30, 31, 36, 40, 43, 46, 49, 52, 54, 56, 56, 61, 61, 65, 69, 70, 72, 72, 73, 77, 82, 84, 86, 88, 88, 90, 90, 95, 95, 99, 102, 107, 111, 112, 112, 120, 124, 125, 130, 135, 135, 145, 146, 149, 159, 161, 164, 164, 168, 169, 169, 173, 178, 188, 191], "ζ = 1/4*": [23, 29, 36, 36, 40, 41, 44, 45, 45, 49, 50, 51, 54, 56, 56, 61, 64, 66, 67, 68, 69, 76, 77, 79, 82, 82, 83, 84, 85, 91, 91, 92, 93, 94, 99, 105, 110, 113, 119, 119, 126, 126, 130, 131, 135, 144, 145, 145, 158, 159, 161, 169, 171, 172, 173, 175, 175, 178, 186, 188], "ζ = 1/2": [36, 36, 38, 38, 39, 39, 42, 42, 53, 53, 54, 54, 57, 57, 58, 58, 63, 63, 65, 65, 77, 77, 77, 77, 83, 83, 84, 84, 89, 89, 91, 91, 100, 100, 104, 104, 119, 119, 120, 120, 130, 130, 131, 131, 146, 146, 152, 152, 167, 167, 168, 168, 174, 174, 177, 177, 183, 183, 184, 184]}, "(0, 0, ζ)": {"ζ = 0": [0, 0, 0, 21, 28, 30, 30, 36, 40, 43, 46, 49, 52, 56, 56, 56, 61, 61, 65, 69, 70, 70, 72, 73, 77, 82, 84, 86, 88, 88, 90, 90, 95, 98, 99, 102, 108, 109, 111, 112, 112, 120, 124, 135, 135, 145, 146, 147, 149, 154, 159, 161, 164, 169, 169, 170, 177, 178, 188, 191], "ζ = 1/4*": [11, 14, 21, 26, 26, 28, 31, 35, 37, 40, 43, 51, 52, 54, 56, 60, 63, 63, 65, 68, 68, 69, 72, 74, 76, 82, 85, 86, 87, 89, 90, 90, 91, 95, 97, 104, 108, 108, 108, 110, 114, 119, 130, 136, 137, 145, 146, 147, 149, 150, 160, 161, 164, 168, 169, 170, 177, 178, 188, 190], "ζ = 1/2": [21, 21, 24, 24, 26, 26, 33, 33, 40, 40, 45, 45, 53, 53, 62, 62, 65, 65, 67, 67, 67, 67, 70, 70, 76, 76, 86, 86, 86, 86, 90, 90, 95, 95, 99, 99, 106, 106, 109, 109, 117, 117, 137, 137, 142, 142, 145, 145, 149, 149, 160, 160, 166, 166, 170, 170, 178, 178, 189, 189]}}, "density_of_states": {"bin_width_cm-1": 10, "percent_of_modes": [0, 0, 2, 8, 5, 10, 8, 7, 9, 7, 4, 5, 4, 5, 5, 3, 6, 6, 5, 0]}, "mean_frequency_cm-1": 99, "mean_frequency_by_element_cm-1": {"Ag": 82, "Ba": 77, "Se": 127}, "debye_temperature_of_the_mean_frequency_K": 190, "widest_gap_cm-1": 0, "zero_point_energy_meV_per_atom": 18.4, "vibrational_free_energy_meV_per_atom": {"50 K": 17, "100 K": 8, "200 K": -23, "298 K": -66, "600 K": -243, "1000 K": -538}, "vibrational_entropy_J_per_K_mol_atoms": {"50 K": 9.7, "100 K": 21.8, "200 K": 37.4, "298 K": 47.0, "600 K": 64.2, "1000 K": 76.9}, "isochoric_heat_capacity_J_per_K_mol_atoms": {"50 K": 13.8, "100 K": 20.7, "200 K": 23.7, "298 K": 24.4, "600 K": 24.8, "1000 K": 24.9}, "isochoric_specific_heat_at_298_K_J_per_g_K": 0.238, "mean_on_site_force_constant_N_per_m": {"Ag": 55, "Ba": 53, "Se": 86}, "rms_displacement_along_one_axis_at_298_K_Å": {"Ag": 0.153, "Ba": 0.121, "Se": 0.122}, "rms_displacement_along_one_axis_at_0_K_Å": {"Ag": 0.051, "Ba": 0.043, "Se": 0.047}, "rms_displacement_by_axis_at_298_K_Å": {"Ag": {"a": 0.147, "b": 0.155, "c": 0.158}, "Ba": {"a": 0.134, "b": 0.119, "c": 0.108}, "Se": {"a": 0.132, "b": 0.124, "c": 0.109}}}, "ground_state": {"method": "r²SCAN+rVV10", "program": "dft", "energy_above_hull_meV_per_atom": 0, "magnetic_order": "none"}, "notes_on_the_results": {"notes": ["The optical frequencies at Γ are without the shift of the longitudinal modes, which takes none above the highest.", "The zone's boundary is listed only where a wave doubles the cell. The softest mode there has 44% of its kinetic energy on Ag, 28% on Se and 27% on Ba, and moves the atoms mostly along b.", "The spectrum has no gap wider than 6 cm⁻¹."]}, "run_times": {"this_property": ["r²SCAN+rVV10 single point, 83 runs: from 25 s (20 atoms, 96 k-points) to 6.2 min (40 atoms, 48 k-points) on 16 vCPUs, summing to 3.1 h.", "r²SCAN DFPT permittivity and Born charges with their ground state (20 atoms, 84 k-points, further k-points of its own for the field's response): 6.1 min on 16 vCPUs (Intel Xeon).", "phonopy, phonon spectrum and thermal properties from given force constants (20 atoms): 3 s on 4 vCPUs (AMD EPYC).", "phonopy, phonon density of states from given force constants (20 atoms): 2 s on 4 vCPUs (AMD EPYC).", "phonopy, phonon dispersion from given force constants (20 atoms): 2 s on 4 vCPUs (AMD EPYC).", "Together these used 52 vCPU-hours."]}}